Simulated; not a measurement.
{"formula": "Ga4SiO8", "space_group": "C2/m", "property": "point defect", "of": {"defect": "interstitial Si"}, "method": {"name": "DD-RSH-CAM supercell at one k-point, with the atoms held where r²SCAN left them after a search in PBEsol, and corrected for its size", "program": "VASP 6.6.1, with our DFT code for the band gap and the permittivities, and pydefect 0.10.1 for the correction"}, "notes": ["Charges from +4 to −2 were calculated, in a supercell of 78 atoms whose images lie 9.6 Å apart. There, at one mean-value k-point, away from Γ, VASP relaxed 22 defect structures with PBEsol, and then, with r²SCAN, the best at each charge that the defect held. A relaxation stops, often at its first step in the second functional, once it is predicted to gain under 4 meV more in the first or 8 meV in the second, and that gain is counted. One that runs out of steps may have up to 50 meV left. The size correction (after Kumagai and Oba) uses a static permittivity of 8.8 to 12.5 by axis.", "Each charge's spin was chosen at a k-point that splits degenerate levels, and in PBEsol unless another came close there, so a higher one may be the true one. Only its likeliest places were calculated, so a lower one may have been missed. Only the nearest neighbours are listed, so longer bonds may be left out.", "In our tests on nine oxides of Zn, Cd or main-group metals, DD-RSH-CAM's gap was always wider than the measured one, by 0.7 eV on average. So this gap may be too wide, and levels may lie nearer one edge or both than is given.", "The remaining notes are on the crystal's structure and ground state.", "The gap in r²SCAN is typically 20 to 30% too narrow, by our tests."], "caution": "Some of these results are doubtful; see the notes after them.", "values": {"host_band_gap_eV": 6.32, "stable_charges": [4, 2, 0, -1], "transition_levels": [{"charges": "+4/+2", "above_valence_band_eV": 4.51, "below_conduction_band_eV": 1.81}, {"charges": "+2/0", "above_valence_band_eV": 4.58, "below_conduction_band_eV": 1.74}, {"charges": "0/-1", "above_valence_band_eV": 6.06, "below_conduction_band_eV": 0.26}]}, "structure": {"cell": {"a": 12.291, "b": 2.942, "c": 9.311, "beta": 126.2}, "sites": [["Ga", "4i", 0.2435, 0, 0.6434], ["Ga", "4i", 0.461, 0, 0.2774], ["Si", "2a", 0, 0, 0], ["O", "4i", 0.1156, 0, 0.7031], ["O", "4i", 0.1523, 0, 0.2066], ["O", "4i", 0.3544, 0, 0.5367], ["O", "4i", 0.4447, 0, 0.0681]], "relaxed_in": "r²SCAN", "starting_structure": "a calculated one from the Alexandria database"}, "ground_state": {"method": "r²SCAN", "program": "our DFT code", "energy_above_hull_meV_per_atom": 65, "magnetic_order": "none"}, "notes_on_the_results": {"notes": ["VASP then ran DD-RSH-CAM on seven of the defect's structures and on the perfect cell, with the atoms held. Those are the states that were stable in r²SCAN or might become so, and the hybrid hasn't tested any other charge. The valence-band top is the perfect cell's highest level, moved by r²SCAN's step from its k-point to the true top, and the gap of 6.3 eV is DD-RSH-CAM's by our DFT code. DD-RSH-CAM's share of exact exchange falls from 100% at short range to 29% at long range, which is the inverse of the crystal's electronic permittivity, and is half way between at 0.3 Å.", "As the Fermi level rises through the gap, the defect's charge goes from +4 to +2, then 0, then −1. (+4/+2) lies 4.51 eV above the valence-band top and 1.81 eV below the conduction-band bottom. It takes more than one electron at once (negative U), and there the charge +3 lies 0.41 eV higher. (+2/0) lies 4.58 eV above the valence-band top and 1.74 eV below the conduction-band bottom. It takes more than one electron at once (negative U), and there the charge +1 lies 0.16 eV higher. (0/−1) lies 6.06 eV above the valence-band top and 0.26 eV below the conduction-band bottom.", "Counting from the valence-band top, the study from r²SCAN's energies, in HSE06's gap of 4.6 eV, has (+4/+2) at 3.05 eV; (+2/+1) at 3.38 eV; (+1/0) at 3.58 eV; (0/−1) at 4.59 eV. That puts (+4/+2) 1.54 eV, (+2/+1) 1.21 eV, (+1/0) 1.02 eV and (0/−1) 0.01 eV below HSE06's conduction-band bottom.", "At a charge of +2, it has 6 O at 1.72 to 2.00 Å, and 2 Ga atoms have moved 1.7 Å away from it. At a charge of 0, it has 3 O at 1.62 to 1.70 Å, and one O atom has moved 3.0 Å off its site. At a charge of +4, it has 4 O at 1.64 to 1.71 Å, and 2 Ga atoms have moved 1.8 to 1.9 Å away from it. At a charge of −1, with one unpaired electron and 40% of the atoms' spin on one Ga and one Si, it has 3 O at 1.65 to 1.72 Å, and one O atom has moved 3.2 Å off its site.", "At a charge of 0, DD-RSH-CAM leaves a force of 1.1 eV/Å, net of any in the perfect cell, on an atom, so that state might gain up to some tenths of an eV by relaxing."], "on_the_method": {"known_error": "This sort of defect wasn't checked systematically, but donors' levels deeper than 0.1 eV were 0.4 eV from measured ones on average, and anion vacancies' 0.2 eV."}}, "run_times": {"this_property": ["Our DFT code, r²SCAN DFPT permittivity and Born charges with their ground state (13 atoms, 81 k-points, further k-points of its own for the field's response): 27 s on 16 vCPUs (AMD EPYC).", "Our DFT code, RPA@r²SCAN dielectric matrix at one q-point with its ground state (13 atoms, 3 k-points, 1,219 empty bands, 150 eV screening cutoff): 12 s on 16 vCPUs (AMD EPYC).", "Our DFT code, DD-RSH-CAM single point (13 atoms, 48 k-points): 36 s on 16 vCPUs (Intel Xeon).", "Our DFT code, DD-RSH-CAM's screened stand-in single point with band energies (13 atoms, 48 k-points, bands at 1 k-point): 39 s on 16 vCPUs (AMD EPYC).", "Our DFT code, r²SCAN single point (13 atoms, 81 k-points): 6 s on 4 vCPUs (AMD EPYC).", "Our DFT code, HSE06 single point with band energies (13 atoms, 48 k-points, bands at 1 k-point): 34 s on 16 vCPUs (AMD EPYC).", "Our DFT code, r²SCAN single point with band energies (13 atoms, 144 k-points, bands at 4 k-points): 9 s on 4 vCPUs (AMD EPYC).", "Our DFT code, r²SCAN DFPT Γ-point phonons, permittivity and Born charges with their ground state (13 atoms, 81 k-points, further k-points of its own for the field's response): 24 s on 16 vCPUs (AMD EPYC).", "pydefect, finite-size charge corrections, 32 runs: 2 to 3 s each on 4 vCPUs (AMD EPYC), summing to 81 s.", "Its runs, timed or not, include those on the perfect crystal, and the semilocal search for the defect's structures."]}}